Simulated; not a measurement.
{"material": "amorphous Sn₀.₈Dy₀.₂O₁.₉ on GaN", "family": "amorphous insulators on GaN and silicon carbide", "design": {"channel": "GaN", "host": "Sn", "guest": "Dy", "share": 0.2, "nitrogen": 0}, "what": "one cell of amorphous Sn₀.₈Dy₀.₂O₁.₉", "formula": "Dy8Sn32O76", "method": "Quenched from the melt with the learned potential PET-MAD, which also gave the vibrations, and relaxed with its cell in r²SCAN (our DFT code). The gap with vibrations is from one snapshot, so its difference from the gap at rest is noisy. A gap is at Γ. It passes over one filled level for every 20 anions, and up to as many empty ones that are spread over fewer than ten atoms. The optical permittivity is from r²SCAN in VASP.", "check_against_measurements": {"summary": "Barriers for holes were compared with 18 photoemission values from three groups, mostly of simple oxides on GaN. A change of insulator within one group's values was 0.63 eV off, against 1.03 eV for predicting no change, but among the metal oxides alone it was hardly better than predicting no change. Barriers for electrons failed the same check (1.6 eV off, no better than no change), and oxynitrides, the interface's own dipole and the other properties are unchecked.", "properties": {"barrier for holes": {"bar": "missed, with an error in a change of 0.63 eV, where 0.5 was allowed and predicting no change gives 1.03", "least_change_taken_as_resolved": "0.65 eV"}}, "failed": {"barrier for electrons": "an error in a change of 1.63 eV, against a bar of 0.50 and 1.60 for predicting no change"}}, "known_limit": "Against 12 measured cases on GaN and SiC, ten of this method's conduction edges were within about 0.8 eV, as often high as low. MgO's was about 3 eV too low, and that of an oxide of Al and Ti 1.5 eV too high. So a change in the barrier for electrons between insulators was no better than predicting none. Where our DFT code holds a lanthanide's 4f shell in the core, it uses pslibrary's PAW files with an added f projector. That projector was set by agreement with VASP, so a repeat in VASP isn't wholly independent.", "caveats": ["The learned potential treated Dy as Y. DFT has Dy with its 4f shell in the core, so the edges leave out any 4f levels.", "By our own rule, a cell is partly crystallised if its cations' strongest Bragg peak is over half a perfect crystal's. Glassy ones have 0.15 to 0.4 of it, and some lie between.", "The hybrid's gaps of these glasses can miss those of real films by about 2 eV either way. Silica's is 9.9 eV against a measured 8.9 (Afanas'ev and Stesmans, 2000), and MgO's barriers on GaN are 2.3 eV for holes and 0.1 for electrons, against a measured 1.2 and 2.8 (Supardan and colleagues, 2019)."], "quench_ps": 13.8, "partly_crystallised": false, "density_g_cm3": 6.658, "optical_permittivity_zz": 4.033, "gap_ev": {"r2scan": 1.736, "hse06": 2.764, "dielectric_dependent_pbe0": 3.479, "dielectric_dependent_pbe0_with_vibrations": 3.401}, "cations": {"Dy": {"anions_around": 7.0, "median_bond_angstrom": 2.345}, "Sn": {"anions_around": 5.781, "median_bond_angstrom": 2.066}}, "largest_force_left_ev_angstrom": 0.055, "structure_from_learned_potential": {"lattice_angstrom": [[11.659, 0.0, 0.0], [0.0, 11.659, 0.0], [0.0, 0.0, 11.659]], "sites_fractional": [["O", 0.7034, 0.0901, 0.5047], ["O", 0.3736, 0.532, 0.8012], ["O", 0.9035, 0.8508, 0.9918], ["O", 0.1577, 0.3271, 0.4617], ["Sn", 0.5248, 0.481, 0.5196], ["Sn", 0.0573, 0.0111, 0.61], ["Dy", 0.2604, 0.516, 0.9777], ["Sn", 0.9352, 0.1868, 0.9536], ["O", 0.3462, 0.4687, 0.5722], ["O", 0.408, 0.0595, 0.8015], ["O", 0.8482, 0.0474, 0.932], ["Sn", 0.5743, 0.9477, 0.8117], ["O", 0.9242, 0.0173, 0.4746], ["O", 0.3265, 0.2073, 0.0352], ["Dy", 0.2543, 0.8863, 0.8123], ["Sn", 0.9758, 0.3031, 0.2022], ["Dy", 0.2845, 0.4336, 0.3423], ["O", 0.0145, 0.1807, 0.6324], ["O", 0.8338, 0.2753, 0.0751], ["Sn", 0.9493, 0.8856, 0.3735], ["O", 0.1486, 0.5572, 0.4041], ["Sn", 0.6801, 0.2375, 0.1815], ["O", 0.4039, 0.9919, 0.303], ["Sn", 0.0313, 0.4386, 0.4862], ["O", 0.559, 0.1702, 0.3011], ["O", 0.6651, 0.4154, 0.218], ["Sn", 0.0987, 0.2862, 0.7538], ["O", 0.1487, 0.3289, 0.2245], ["O", 0.5408, 0.4389, 0.6874], ["O", 0.0465, 0.8537, 0.5347], ["O", 0.8917, 0.6796, 0.1374], ["O", 0.4629, 0.3116, 0.854], ["O", 0.1635, 0.0428, 0.4258], ["Sn", 0.1856, 0.11, 0.0364], ["O", 0.8366, 0.5637, 0.6925], ["O", 0.6782, 0.5468, 0.4807], ["O", 0.465, 0.8521, 0.8877], ["O", 0.8383, 0.6026, 0.9335], ["O", 0.1755, 0.6572, 0.6493], ["Sn", 0.3526, 0.6331, 0.6659], ["Sn", 0.2314, 0.7963, 0.0667], ["Sn", 0.3549, 0.1056, 0.6431], ["O", 0.4798, 0.5109, 0.0026], ["Sn", 0.7611, 0.4293, 0.3742], ["O", 0.7967, 0.2675, 0.3086], ["O", 0.2311, 0.0958, 0.2088], ["O", 0.8678, 0.3814, 0.5123], ["O", 0.3608, 0.8019, 0.6738], ["Sn", 0.1659, 0.1981, 0.3454], ["O", 0.6075, 0.6316, 0.8468], ["Sn", 0.0152, 0.5912, 0.7232], ["Sn", 0.2446, 0.9368, 0.3164], ["Sn", 0.8109, 0.6457, 0.5283], ["O", 0.6517, 0.8497, 0.0981], ["O", 0.2286, 0.9944, 0.648], ["O", 0.5889, 0.6392, 0.1677], ["O", 0.115, 0.8009, 0.9356], ["O", 0.5871, 0.927, 0.6407], ["Sn", 0.9071, 0.9122, 0.8281], ["Dy", 0.7322, 0.7304, 0.2465], ["O", 0.2495, 0.2383, 0.6751], ["Sn", 0.5532, 0.1759, 0.4734], ["O", 0.3178, 0.6934, 0.9561], ["Sn", 0.3625, 0.3668, 0.7187], ["O", 0.1493, 0.877, 0.1939], ["O", 0.5289, 0.2644, 0.0972], ["O", 0.8602, 0.987, 0.68], ["O", 0.0275, 0.1583, 0.0964], ["Sn", 0.4753, 0.1645, 0.9478], ["O", 0.8522, 0.8967, 0.2347], ["O", 0.7166, 0.0759, 0.1553], ["O", 0.4764, 0.6515, 0.5467], ["Sn", 0.7944, 0.9513, 0.0793], ["Sn", 0.5086, 0.4901, 0.1793], ["O", 0.9412, 0.3286, 0.8593], ["O", 0.4741, 0.0443, 0.0944], ["Dy", 0.4601, 0.8414, 0.5033], ["O", 0.1353, 0.6409, 0.0981], ["O", 0.8307, 0.6006, 0.3533], ["O", 0.4665, 0.4829, 0.3548], ["O", 0.2194, 0.3808, 0.8361], ["Sn", 0.7456, 0.9284, 0.5705], ["Dy", 0.8667, 0.193, 0.4764], ["Sn", 0.5619, 0.4628, 0.8574], ["Dy", 0.5048, 0.7102, 0.9995], ["Sn", 0.8502, 0.4366, 0.9718], ["Sn", 0.9896, 0.6923, 0.989], ["O", 0.4429, 0.0407, 0.511], ["O", 0.3937, 0.8007, 0.1432], ["O", 0.9706, 0.4461, 0.0936], ["O", 0.279, 0.8035, 0.4267], ["Sn", 0.4075, 0.1608, 0.2058], ["O", 0.4571, 0.2412, 0.6058], ["O", 0.8049, 0.8139, 0.4448], ["Sn", 0.5159, 0.9093, 0.1977], ["O", 0.9851, 0.6149, 0.5414], ["O", 0.3401, 0.2455, 0.3408], ["O", 0.9325, 0.7427, 0.7861], ["O", 0.7281, 0.8563, 0.8438], ["O", 0.0653, 0.5665, 0.8842], ["Dy", 0.0124, 0.5913, 0.2383], ["O", 0.5813, 0.8375, 0.3407], ["O", 0.3366, 0.4805, 0.1656], ["O", 0.9944, 0.187, 0.3321], ["O", 0.0631, 0.9526, 0.7737], ["Sn", 0.1367, 0.7146, 0.4857], ["O", 0.0971, 0.1617, 0.8852], ["O", 0.0409, 0.7485, 0.3426], ["Sn", 0.7596, 0.6857, 0.7953], ["O", 0.2537, 0.965, 0.9875], ["O", 0.9565, 0.4299, 0.3222], ["O", 0.625, 0.3356, 0.4677], ["O", 0.6183, 0.0896, 0.8933], ["O", 0.6993, 0.388, 0.9201], ["O", 0.0599, 0.4319, 0.66], ["O", 0.7328, 0.7559, 0.6341]]}, "structure_after_r2scan": {"lattice_angstrom": [[11.524, 0.137, 0.054], [0.137, 11.973, -0.044], [0.054, -0.044, 11.417]], "sites_fractional": [["O", 0.7063, 0.0861, 0.5028], ["O", 0.3708, 0.5312, 0.8045], ["O", 0.8915, 0.8461, 0.9843], ["O", 0.1615, 0.3311, 0.4666], ["Sn", 0.5256, 0.4784, 0.52], ["Sn", 0.0724, 0.0104, 0.5989], ["Dy", 0.2583, 0.5253, 0.9786], ["Sn", 0.933, 0.1839, 0.9522], ["O", 0.3462, 0.4641, 0.5728], ["O", 0.4141, 0.0673, 0.8092], ["O", 0.8578, 0.044, 0.9263], ["Sn", 0.5725, 0.95, 0.8158], ["O", 0.9409, 0.0168, 0.4592], ["O", 0.3286, 0.2016, 0.0376], ["Dy", 0.255, 0.8808, 0.8196], ["Sn", 0.9753, 0.3016, 0.2032], ["Dy", 0.2861, 0.4311, 0.3408], ["O", 0.0171, 0.1749, 0.6342], ["O", 0.8338, 0.2809, 0.07], ["Sn", 0.9613, 0.8849, 0.3544], ["O", 0.1488, 0.5522, 0.3993], ["Sn", 0.6828, 0.2396, 0.1804], ["O", 0.4038, 0.9968, 0.3082], ["Sn", 0.0293, 0.4369, 0.4874], ["O", 0.5651, 0.1671, 0.3], ["O", 0.6644, 0.4152, 0.2169], ["Sn", 0.0987, 0.2858, 0.7541], ["O", 0.1495, 0.328, 0.2236], ["O", 0.543, 0.4365, 0.6882], ["O", 0.0666, 0.8582, 0.5163], ["O", 0.8868, 0.6765, 0.1337], ["O", 0.4655, 0.3162, 0.8586], ["O", 0.1815, 0.0588, 0.4455], ["Sn", 0.186, 0.1123, 0.0399], ["O", 0.833, 0.5671, 0.6889], ["O", 0.6823, 0.5367, 0.4901], ["O", 0.459, 0.8582, 0.8892], ["O", 0.8401, 0.5993, 0.9254], ["O", 0.1727, 0.6519, 0.6428], ["Sn", 0.3482, 0.6266, 0.6656], ["Sn", 0.216, 0.8013, 0.0793], ["Sn", 0.3589, 0.1067, 0.6468], ["O", 0.479, 0.5191, 0.0041], ["Sn", 0.762, 0.4237, 0.3771], ["O", 0.8014, 0.2671, 0.3067], ["O", 0.2303, 0.0962, 0.2154], ["O", 0.8698, 0.3728, 0.5157], ["O", 0.3574, 0.7898, 0.6803], ["Sn", 0.1714, 0.2041, 0.3509], ["O", 0.6025, 0.6343, 0.8451], ["Sn", 0.0126, 0.5908, 0.7198], ["Sn", 0.2454, 0.9446, 0.3297], ["Sn", 0.8085, 0.6469, 0.5212], ["O", 0.6447, 0.8523, 0.0964], ["O", 0.2418, 0.9913, 0.6577], ["O", 0.5837, 0.6471, 0.1691], ["O", 0.1058, 0.8067, 0.9413], ["O", 0.5824, 0.9267, 0.6416], ["Sn", 0.9077, 0.9091, 0.8191], ["Dy", 0.7332, 0.7345, 0.2449], ["O", 0.2509, 0.2374, 0.6746], ["Sn", 0.5559, 0.175, 0.4751], ["O", 0.3114, 0.7025, 0.9604], ["Sn", 0.3626, 0.364, 0.7208], ["O", 0.1267, 0.8904, 0.2218], ["O", 0.5315, 0.2601, 0.0949], ["O", 0.8547, 0.9795, 0.6706], ["O", 0.0248, 0.159, 0.0992], ["Sn", 0.482, 0.1693, 0.9459], ["O", 0.8478, 0.8937, 0.2255], ["O", 0.738, 0.0871, 0.1483], ["O", 0.4737, 0.6456, 0.545], ["Sn", 0.7862, 0.9519, 0.0718], ["Sn", 0.51, 0.5, 0.1811], ["O", 0.9408, 0.323, 0.8554], ["O", 0.4809, 0.0411, 0.0966], ["Dy", 0.459, 0.835, 0.513], ["O", 0.132, 0.6489, 0.1026], ["O", 0.8217, 0.5977, 0.3476], ["O", 0.4667, 0.4839, 0.3544], ["O", 0.2184, 0.3801, 0.8386], ["Sn", 0.7402, 0.9238, 0.5613], ["Dy", 0.8712, 0.1862, 0.4848], ["Sn", 0.5602, 0.468, 0.8572], ["Dy", 0.4976, 0.7151, 0.9988], ["Sn", 0.8532, 0.437, 0.9669], ["Sn", 0.9839, 0.6946, 0.9859], ["O", 0.4483, 0.0438, 0.512], ["O", 0.378, 0.8071, 0.1558], ["O", 0.9741, 0.443, 0.09], ["O", 0.283, 0.8029, 0.4234], ["Sn", 0.4119, 0.1571, 0.2067], ["O", 0.4632, 0.2385, 0.6146], ["O", 0.8151, 0.8154, 0.4395], ["Sn", 0.509, 0.9063, 0.2023], ["O", 0.9833, 0.6122, 0.5371], ["O", 0.3461, 0.2475, 0.3414], ["O", 0.9299, 0.742, 0.7776], ["O", 0.7234, 0.8554, 0.8402], ["O", 0.0715, 0.5746, 0.8822], ["Dy", 0.0064, 0.5829, 0.2352], ["O", 0.58, 0.8374, 0.3472], ["O", 0.3344, 0.4886, 0.1649], ["O", 0.0006, 0.1944, 0.3391], ["O", 0.0646, 0.9456, 0.7631], ["Sn", 0.1376, 0.7092, 0.4757], ["O", 0.1003, 0.1609, 0.8852], ["O", 0.0288, 0.7328, 0.3403], ["Sn", 0.7542, 0.6888, 0.7911], ["O", 0.2427, 0.9616, 0.0012], ["O", 0.9507, 0.429, 0.3224], ["O", 0.6231, 0.3324, 0.4659], ["O", 0.6265, 0.086, 0.8962], ["O", 0.6993, 0.3953, 0.9201], ["O", 0.0574, 0.4321, 0.6636], ["O", 0.7201, 0.7535, 0.625]]}, "run_times": ["r²SCAN and HSE06 on the channel's crystal in our DFT code (4 atoms): 11 s on 16 vCPUs (Intel Xeon).", "melt, quench and vibrations of the glass with PET-MAD, 6 runs (116 atoms): 2,142 to 3,039 s each on 4 vCPUs (AMD EPYC).", "r²SCAN relaxation of the glass in our DFT code, 6 runs (116 atoms): 229 to 1,131 s each on 16 vCPUs (AMD EPYC, Intel Xeon).", "levels of the glass in our DFT code, once with HSE06 and twice with dielectric-dependent PBE0, 6 runs (116 atoms): 370 to 496 s each on 16 vCPUs (AMD EPYC).", "melt and quench of the insulator on the channel with PET-MAD, 10 runs (293 atoms): 762 to 4,343 s each on 16 vCPUs (AMD EPYC, Intel Xeon).", "r²SCAN relaxation of the stack in our DFT code, 10 runs (383 atoms): 339 to 1,789 s each on 16 vCPUs (AMD EPYC, Intel Xeon)."]}